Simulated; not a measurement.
{"formula": "NiRuF6", "space_group": "R-3", "property": "electronic permittivity and Born charges", "method": {"name": "HSE06 perturbation theory, with the ions held, on the structure from r²SCAN+U (U = 2.4 eV on Ni), in its magnetic order and averaged over that order's domains", "program": "dft", "known_error": "In our tests of HSE06 on 15 magnetic insulators, beside four in which it gave no value or didn't finish, the electronic permittivity was typically 6% from the measured one, and no crystal's mean error was much over 10%, except in two compounds of Eu, whose values were 20 and 51% too high, but no tested crystal had a moment on a 4d or 5d metal."}, "notes": ["The indices and the reflectance, at normal incidence, hold well below the gap and above the vibrations, and the polarisability is by Clausius and Mossotti's relation. A single permittivity is a mean over directions, and the single index and the reflectance follow from the mean electronic permittivity. The principal indices are listed lowest first, and the birefringence is their spread.", "Tensors have x along a and y in the plane of a and b, and a Born tensor is that of the atom at its site's listed position, with a row for each direction of the field.", "The structure's stability wasn't tested in HSE06.", "The remaining notes are on the crystal's structure and ground state.", "r²SCAN+U can choose the wrong magnetic order, or give one to a crystal that really has none."], "caution": "Some of these results are doubtful; see the notes after them.", "structure": {"cell": {"a": 4.946, "c": 13.698}, "sites": [["Ni", "3a", 0, 0, 0], ["Ru", "3b", 0, 0, 0.5], ["F", "18f", 0.009, 0.3608, 0.2492]], "relaxed_in": "r²SCAN+U (U = 2.4 eV on Ni)", "starting_structure": "a calculated one, made by putting other elements into a structure from the Materials Project or the Crystallography Open Database and relaxing it with the learned potential PET-OMat"}, "values": {"electronic_permittivity": 2.85, "refractive_index": 1.69, "principal_refractive_indices": [1.676, 1.676, 1.712], "birefringence": 0.036, "reflectance_below_the_gap": 0.066, "electronic_polarisability_Å3_per_formula_unit": 8.81, "electronic_permittivity_tensor": [[2.81, 0, 0], [0, 2.81, 0], [0, 0, 2.93]], "born_charges_e": [{"site": "Ni", "mean": 2.49, "tensor": [[2.38, -0.46, 0], [0.46, 2.38, 0], [0, 0, 2.72]]}, {"site": "Ru", "mean": 4.18, "tensor": [[4.13, 0.4, 0], [-0.4, 4.13, 0], [0, 0, 4.28]]}, {"site": "F", "mean": -1.11, "tensor": [[-1.13, -0.52, 0.66], [-0.54, -1.05, 0.58], [0.65, 0.57, -1.17]]}]}, "ground_state": {"method": "r²SCAN+U", "program": "dft", "energy_above_hull_meV_per_atom": 0, "magnetic_order": "antiferromagnetic"}, "notes_on_the_results": {"notes": ["Where the gap without exact exchange is narrow or closed, as it is here, HSE06's electronic permittivity can be far off.", "The remaining notes are on the crystal's structure and ground state.", "In its magnetic order, a distortion strains the crystal by up to 0.8% and shifts atoms by up to 0.02 Å, which is averaged out in the structure that is given.", "The crystal has moments on Ru, which has no U, and in our tests on such compounds the gap in r²SCAN+U was typically a third of HSE06's.", "The ground state leaves out spin–orbit coupling, which is strong on Ru, and can change or remove the moments, and with them the order and any gap."]}, "run_times": {"this_property": ["HSE06 single point (16 atoms, 48 k-points, spin-polarised): 34 s on 16 vCPUs (AMD EPYC).", "HSE06 DFPT permittivity and Born charges with their ground state (16 atoms, 48 k-points, further k-points of its own for the field's response, spin-polarised): 8.6 min on 32 vCPUs (Intel Xeon).", "Together these used 4.8 vCPU-hours."]}}